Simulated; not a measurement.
{"formula": "PuSnBr5", "space_group": "P-1", "property": "electric field gradients and quadrupole couplings", "method": {"name": "r²SCAN+rVV10", "program": "dft", "known_error": "In our tests on 74 crystals, none a known magnet or with a U, 83 quadrupole couplings lay typically 10% from the measured ones, but small ones can be far off, and in four salts with nearly degenerate d orbitals Fe's Mössbauer splittings were mostly 1.6 to 3 times too large."}, "notes": ["The gradients are for atoms at rest. Vzz is the tensor's principal value of largest size. A coupling is the size of eQVzz/h, for the isotope's tabulated quadrupole moment Q (Stone, IAEA, INDC(NDS)-0833, 2021). A site's number counts its element's sites in the structure's order.", "Spin–orbit coupling is left out, which can move the gradients at and beside Pu and Sn. In our tests it moved some heavy elements' by next to nothing, and Bi's in Bi₂Se₃ by over half.", "The gradients are those of the magnetic state, whose order, uneven filling of the orbitals or slight distortion can give a site a gradient or an asymmetry that the structure's symmetry forbids. Where it makes a site's atoms differ, the largest is given. An NQR line leaves out the hyperfine field of that order, which would split it.", "The remaining notes are on the crystal's structure and ground state.", "A partly filled 5f shell has several states in r²SCAN, and a calculation can end in one that is up to 0.1 eV per atom above the lowest, with another gap and another ranking of the magnetic orders.", "r²SCAN puts the filled 5f levels of plutonium too high and the empty ones too low, so the real gap may be much wider than r²SCAN's, as it was by 1.5 to 2 eV in our tests of three dioxides.", "r²SCAN+rVV10 can choose the wrong magnetic order, or give one to a crystal that really has none."], "caution": "Some of these results are doubtful; see the notes after them.", "structure": {"cell": {"a": 4.431, "b": 7.749, "c": 13.317, "alpha": 89.45, "beta": 88.9, "gamma": 89.86}, "sites": [["Pu", "2i", 0.2494, 0.4291, 0.347], ["Sn", "2i", 0.3466, 0.9246, 0.8554], ["Br", "2i", 0.2466, 0.3567, 0.7182], ["Br", "2i", 0.2512, 0.6883, 0.5163], ["Br", "2i", 0.2522, 0.8414, 0.0707], ["Br", "2i", 0.2587, 0.3622, 0.1294], ["Br", "2i", 0.2658, 0.0593, 0.3307]], "relaxed_in": "r²SCAN+rVV10", "starting_structure": "a calculated one from the Alexandria database"}, "values": {"sites": {"Pu": {"Vzz_1e21_V_per_m2": null}, "Sn": {"Vzz_1e21_V_per_m2": -6.77, "asymmetry": 0.28}, "Br1": {"Vzz_1e21_V_per_m2": -12.7, "asymmetry": 0.08, "Vzz_axis": "at 84° to its shortest bond (to Pu)", "isotope": "79Br", "quadrupole_coupling_size_MHz": 94.7, "highest_NQR_line_MHz": 47.4}, "Br2": {"Vzz_1e21_V_per_m2": -8.88, "asymmetry": 0.44, "Vzz_axis": "along b", "isotope": "79Br", "quadrupole_coupling_size_MHz": 66.3, "highest_NQR_line_MHz": 34.2}, "Br3": {"Vzz_1e21_V_per_m2": 15.3, "asymmetry": 0.99, "isotope": "79Br", "quadrupole_coupling_size_MHz": 114, "highest_NQR_line_MHz": 65.6}, "Br4": {"Vzz_1e21_V_per_m2": 12.8, "asymmetry": 0.94, "Vzz_axis": "towards a neighbouring Sn", "isotope": "79Br", "quadrupole_coupling_size_MHz": 95.6, "highest_NQR_line_MHz": 54.3}, "Br5": {"Vzz_1e21_V_per_m2": -11.7, "asymmetry": 0.33, "Vzz_axis": "at 83° to its shortest bond (to Pu)", "isotope": "79Br", "quadrupole_coupling_size_MHz": 87.7, "highest_NQR_line_MHz": 44.6}}}, "ground_state": {"method": "r²SCAN+rVV10", "program": "dft", "energy_above_hull_meV_per_atom": null, "magnetic_order": "ferromagnetic", "kind_of_order_is_decided_in_this_method": false}, "notes_on_the_results": {"notes": ["In 10²¹ V/m², Vzz comes out as −7.81 (asymmetry 0.43) at Pu. That isn't given as a value, since the f shell may be partly filled, and this calculation can't be relied on for which of its orbitals are filled.", "By Löwdin's projections, Br1's p orbital along the axis of Vzz holds 1.83 electrons, and the two across it 1.73 each on average; Br3's p orbital along the axis of Vzz holds 1.66 electrons, and the two across it 1.83 each on average; Br4's p orbital along the axis of Vzz holds 1.67 electrons, and the two across it 1.81 each on average. These counts move charge from anions to cations, so they compare only between sites with like neighbours, and to about 0.03 electron. In our tests an imbalance of under 0.2 electron followed the gradient poorly.", "Where the asymmetry is near 1, Vzz's sign and axis say little.", "The remaining notes are on the crystal's structure and ground state.", "The crystal's relaxation began in space group P2_1/m with 14 atoms in the primitive cell, and didn't keep that symmetry.", "The ground state's moments on plutonium are the spins alone, without the orbital moments that spin–orbit coupling brings. The real moments on plutonium, and their order, may be quite different, or they may vanish.", "The magnetic order is undecided, since the lowest states are too close to rank with confidence.", "The crystal's relaxation moved far from the starting structure.", "The f electrons can settle in several states here, and a plain start needn't reach the lowest. So after a first relaxation and search of the magnetic orders, the DFT code searched for it, on coarse settings and with no symmetry imposed. The r²SCAN+rVV10 structure and order were then found again, starting from that search's orbitals. A lower state may still exist, as in a larger cell. The crystal isn't compared with competing phases, since their orbitals weren't searched in that way. The ground state wasn't run with spin–orbit coupling."]}, "run_times": {"this_property": ["r²SCAN+rVV10 single point with electric field gradients (14 atoms, 96 k-points, spin-polarised): 5.8 min on 4 vCPUs (Intel Xeon).", "r²SCAN+rVV10 single point (14 atoms, 96 k-points, spin-polarised): 10 min on 4 vCPUs (Intel Xeon).", "Together these used 63 vCPU-minutes."]}}